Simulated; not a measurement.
{"material": "amorphous SiO₂/largely crystalline HfO₂ with an oxide layer of 75% V and 25% Lu", "family": "dipole layers between amorphous silica and largely crystalline hafnia", "design": {"dopant": "Lu", "codopant": "V", "share": 75}, "added_cations_1e14_per_cm2": {"Lu": 1.81, "V": 5.44}, "method": "Learned potentials made this structure. NEP89 quenched the two films, and PET-MAD relaxed them, and then, with every mass set to 25 u, melted the middle of the stack at 5000 K, held it at 3200 K for 4.5 ps, cooled it to 1400 K in 9 ps and then to 100 K, and relaxed it. r²SCAN at 500 eV (PAW, Γ point, dipole correction) then relaxed it for up to 12 steps, towards 0.12 eV/Å. Atoms tagged 0 stayed where the potentials put them, and those tagged 2 moved as one body. The undoped stacks' and crystalline oxides' values were calculated beforehand in the DFT code, with the same PAW files. A threshold shift is the vacuum step of a blank, which is the same stack with a layer of HfO₂, less this stack's.", "check_against_measurements": "This method missed its check: for six elements, differences between mean shifts were 0.32 V off, where 0.25 was allowed and predicting no change gives 0.44. That supports a large change's direction, and not its size. The other quantities are unchecked. No measured shift was compared for Lu. No measured shift was compared for V.", "limits": "There is no silicon channel, gate metal or fixed charge, and the layer was put at the interface by hand. The potentials have no explicit long-range electrostatics. PET-MAD's energies favour large dipoles more than r²SCAN's do, so it probably exaggerates differences between layers. The slab's free faces can set its gap. The melt's height is fixed by an assumed volume for each oxide, which the added thickness mostly repeats.", "note": "This is one small glass. Its step scatters from glass to glass by 0.6 to 1.2 V, depending on the layer, so only the mean of many is a prediction. A state's shares are as the DFT code divides it among the atoms, and another division would give other shares.", "zero_of_the_shifts": "The blank only adds HfO₂ to HfO₂, which should shift nothing, yet its vacuum step lies 0.26 ± 0.05 V from that of the stack with no layer, for an unknown cause. So the zero of these shifts is unsure by about that much, and those from the blank were mostly more negative than the measured ones. This layer's mean shift is negative from the blank and positive from the stack with no layer, so the calculation doesn't show which way it moves a threshold.", "threshold_shift_of_all_cells_V": {"mean": -0.112, "standard_error": 0.066, "cells": 127, "mean_from_the_stack_with_no_layer": 0.15}, "r2SCAN": {"vacuum_step_hafnia_less_silica_eV": -0.901, "slab_gap_eV": 1.579, "highest_filled_state_shares": {"O": 0.96, "Si": 0.0, "Hf": 0.04, "V": 0.0, "Lu": 0.0}, "lowest_empty_state_shares": {"O": 0.26, "Si": 0.01, "Hf": 0.01, "V": 0.72, "Lu": 0.01}, "threshold_shift_V": -0.075, "largest_force_left_eV_per_angstrom": 0.219, "dopants": {"Lu": {"effective_coordination_number": 5.25, "oxygen_bond_angstrom": 2.226, "share_of_its_oxygens_on_Si": 0.09, "share_of_its_oxygens_on_Hf": 0.45}, "V": {"effective_coordination_number": 3.9, "oxygen_bond_angstrom": 1.734, "share_of_its_oxygens_on_Si": 0.13, "share_of_its_oxygens_on_Hf": 0.57}}, "Si_O_Si_bridges": 44, "oxygens_on_one_Si": 8, "O_O_bonds": 0}, "structure_from_the_learned_potentials": {"cell_angstrom": [10.5, 10.5, 30.0], "elements": "O O O O O O Si O Si Si Si O O O O O Si Si Si O O O O O O Si Si Si O O O Si O O O O Si O O O O Si O O O O Si Si O O Si Si O O Si O O O O O Si Si Si Si O O O Si O O O Si O O Hf O O Hf O Hf O O O Hf O Hf O O O O Hf O Hf Hf Hf Hf O O O O O O Hf O O O Hf O Hf O O O O Hf O O Hf Hf O O O Hf O O Hf O Hf O O O Hf Hf O O O Hf Hf O O O O Hf O O O O V O O Lu O O O O O O O O V O O O O Lu O O V V V V", "tags": "10111001101101000101001001100010000101111001000010001111001111100101010121112212222122111221211121121122211112112222121221122112211122122111222111111111111111111111111111", "positions_angstrom": [[7.817, 2.669, 9.772], [5.072, 6.774, 6.531], [5.78, 5.849, 9.863], [7.986, 4.433, 11.726], [1.454, 8.147, 11.853], [7.881, 7.636, 6.194], [1.552, 8.604, 6.536], [5.952, 8.263, 10.982], [4.238, 5.426, 9.81], [4.148, 9.952, 6.369], [8.414, 0.176, 11.689], [1.184, 6.68, 9.756], [2.979, 3.093, 6.438], [3.677, 1.995, 12.379], [3.766, 5.393, 8.261], [9.77, 1.144, 8.626], [4.413, 2.364, 6.67], [5.91, 9.038, 12.421], [8.202, 1.289, 9.03], [4.056, 3.922, 10.427], [1.189, 4.68, 8.02], [5.832, 3.13, 6.362], [1.922, 0.116, 12.199], [2.469, 7.542, 7.401], [9.342, 5.638, 5.473], [1.941, 6.778, 11.153], [3.481, 0.45, 11.911], [9.357, 4.074, 5.92], [6.7, 7.83, 8.386], [0.802, 9.751, 7.4], [9.185, 6.528, 12.525], [0.252, 5.694, 8.881], [4.373, 0.968, 5.822], [9.897, 6.681, 7.881], [2.63, 5.498, 5.938], [8.081, 6.818, 10.285], [3.447, 0.871, 8.823], [8.519, 1.762, 12.076], [0.734, 9.824, 9.948], [6.074, 2.701, 11.748], [3.498, 6.562, 10.73], [7.42, 2.819, 6.642], [1.883, 1.278, 8.64], [4.346, 4.415, 12.89], [0.444, 3.66, 5.832], [4.423, 2.023, 8.258], [1.805, 4.212, 6.563], [0.62, 0.262, 8.639], [7.166, 10.066, 12.47], [3.784, 10.035, 7.962], [9.432, 7.019, 6.34], [6.34, 7.835, 6.808], [4.507, 9.88, 12.566], [9.882, 5.03, 10.091], [6.604, 7.248, 9.889], [1.751, 5.578, 12.29], [8.34, 2.939, 5.234], [7.462, 1.465, 7.575], [3.515, 6.429, 14.368], [3.798, 0.483, 10.331], [4.567, 3.212, 11.802], [8.852, 5.714, 11.192], [6.848, 2.516, 18.777], [3.541, 6.37, 6.986], [8.438, 3.956, 7.318], [7.985, 0.074, 10.088], [2.795, 9.296, 5.664], [7.629, 2.926, 11.354], [5.598, 9.187, 6.244], [9.813, 9.924, 12.074], [0.24, 7.899, 5.797], [0.823, 9.618, 11.539], [7.754, 3.175, 22.748], [8.595, 4.18, 16.368], [1.237, 5.459, 18.857], [3.481, 1.138, 15.787], [7.753, 10.176, 22.749], [3.915, 1.421, 23.246], [0.769, 9.216, 17.221], [1.25, 6.67, 24.341], [7.797, 1.423, 24.706], [10.282, 6.672, 22.947], [10.281, 3.172, 22.949], [2.597, 2.971, 20.643], [2.544, 4.921, 24.717], [1.25, 3.17, 24.341], [1.059, 1.643, 21.085], [2.831, 3.758, 18.688], [3.875, 1.411, 21.006], [7.797, 4.923, 24.704], [6.504, 3.17, 24.335], [9.693, 5.759, 18.496], [9.167, 4.922, 23.233], [9.766, 2.994, 20.524], [4.461, 5.169, 19.311], [4.775, 0.003, 19.793], [0.104, 1.421, 24.761], [8.137, 3.424, 19.277], [4.485, 8.955, 18.418], [5.358, 1.42, 24.766], [3.774, 4.609, 21.061], [9.91, 9.133, 20.904], [1.25, 10.17, 24.341], [0.103, 4.922, 24.763], [2.504, 6.674, 22.759], [2.991, 9.224, 20.445], [7.998, 5.644, 19.594], [5.94, 6.394, 19.925], [2.43, 8.578, 18.441], [10.28, 10.17, 22.95], [6.307, 9.24, 20.191], [9.289, 10.13, 18.486], [5.028, 10.171, 22.954], [6.504, 6.67, 24.334], [2.545, 1.424, 24.718], [5.357, 8.42, 24.766], [6.228, 7.889, 18.49], [9.167, 1.421, 23.234], [10.364, 1.999, 18.795], [2.502, 3.175, 22.758], [7.755, 6.675, 22.748], [6.532, 4.423, 16.479], [2.266, 3.934, 14.542], [2.545, 8.423, 24.715], [3.916, 8.42, 23.244], [8.184, 7.768, 19.304], [8.21, 10.076, 20.275], [5.357, 4.921, 24.766], [7.796, 8.422, 24.703], [4.504, 5.594, 16.984], [1.214, 10.162, 21.049], [9.731, 8.064, 17.913], [0.103, 8.42, 24.763], [5.028, 3.171, 22.954], [6.857, 2.316, 17.164], [6.504, 10.17, 24.336], [9.168, 8.421, 23.233], [3.031, 7.774, 16.553], [1.032, 4.739, 16.97], [1.67, 0.094, 19.013], [5.029, 6.67, 22.952], [3.915, 4.92, 23.245], [2.502, 10.177, 22.759], [0.932, 4.209, 20.376], [0.926, 1.418, 16.578], [4.563, 1.097, 18.092], [6.738, 9.321, 15.716], [2.99, 6.541, 18.957], [6.994, 5.931, 17.745], [8.022, 6.888, 14.198], [8.179, 9.058, 14.998], [0.794, 7.508, 19.073], [6.697, 1.141, 19.638], [8.966, 1.265, 21.124], [10.239, 5.156, 14.651], [7.195, 9.374, 17.37], [9.034, 4.863, 21.111], [9.328, 6.989, 16.206], [0.338, 0.608, 17.914], [6.623, 5.433, 14.866], [6.153, 8.101, 13.719], [5.99, 0.35, 15.41], [4.718, 3.206, 16.18], [2.411, 3.047, 16.519], [5.693, 3.656, 18.962], [5.701, 7.836, 16.272], [2.88, 5.064, 13.529], [4.262, 6.886, 15.915], [4.948, 1.469, 16.439], [9.899, 5.235, 16.205]]}, "structure_after_r2SCAN": {"cell_angstrom": [10.5, 10.5, 30.0], "elements": "O O O O O O Si O Si Si Si O O O O O Si Si Si O O O O O O Si Si Si O O O Si O O O O Si O O O O Si O O O O Si Si O O Si Si O O Si O O O O O Si Si Si Si O O O Si O O O Si O O Hf O O Hf O Hf O O O Hf O Hf O O O O Hf O Hf Hf Hf Hf O O O O O O Hf O O O Hf O Hf O O O O Hf O O Hf Hf O O O Hf O O Hf O Hf O O O Hf Hf O O O Hf Hf O O O O Hf O O O O V O O Lu O O O O O O O O V O O O O Lu O O V V V V", "tags": "10111001101101000101001001100010000101111001000010001111001111100101010121112212222122111221211121121122211112112222121221122112211122122111222111111111111111111111111111", "positions_angstrom": [[7.809, 2.667, 9.776], [5.072, 6.774, 6.531], [5.774, 5.862, 9.871], [8.025, 4.449, 11.73], [1.484, 8.182, 11.865], [7.881, 7.636, 6.194], [1.552, 8.604, 6.536], [5.994, 8.225, 11.053], [4.231, 5.439, 9.814], [4.148, 9.952, 6.369], [8.423, 0.189, 11.696], [1.12, 6.671, 9.816], [2.979, 3.093, 6.438], [3.696, 2.019, 12.377], [3.766, 5.393, 8.261], [9.77, 1.144, 8.626], [4.413, 2.364, 6.67], [5.917, 9.062, 12.459], [8.202, 1.289, 9.03], [4.055, 3.946, 10.45], [1.189, 4.68, 8.02], [5.832, 3.13, 6.362], [1.926, 0.159, 12.188], [2.469, 7.542, 7.401], [9.342, 5.638, 5.473], [1.928, 6.793, 11.184], [3.488, 0.481, 11.905], [9.357, 4.074, 5.92], [6.7, 7.83, 8.386], [0.802, 9.751, 7.4], [9.483, 6.471, 12.381], [0.252, 5.694, 8.881], [4.373, 0.968, 5.822], [9.897, 6.681, 7.881], [2.63, 5.498, 5.938], [8.094, 6.8, 10.294], [3.447, 0.871, 8.823], [8.529, 1.776, 12.075], [0.743, 9.83, 9.948], [6.088, 2.748, 11.768], [3.47, 6.582, 10.704], [7.42, 2.819, 6.642], [1.883, 1.278, 8.64], [4.373, 4.447, 12.929], [0.444, 3.66, 5.832], [4.423, 2.023, 8.258], [1.805, 4.212, 6.563], [0.62, 0.262, 8.639], [7.174, 10.086, 12.483], [3.784, 10.035, 7.962], [9.432, 7.019, 6.34], [6.34, 7.835, 6.808], [4.517, 9.906, 12.54], [9.855, 4.935, 9.995], [6.618, 7.245, 9.904], [1.783, 5.6, 12.334], [8.34, 2.939, 5.234], [7.462, 1.465, 7.575], [3.551, 6.563, 14.34], [3.808, 0.498, 10.327], [4.576, 3.252, 11.83], [8.921, 5.677, 11.125], [6.81, 2.553, 18.871], [3.541, 6.37, 6.986], [8.438, 3.956, 7.318], [7.988, 0.081, 10.096], [2.795, 9.296, 5.664], [7.639, 2.943, 11.36], [5.598, 9.187, 6.244], [9.823, 9.94, 12.07], [0.24, 7.899, 5.797], [0.837, 9.643, 11.542], [7.755, 3.22, 22.828], [8.643, 4.079, 16.669], [1.171, 5.515, 18.93], [3.702, 1.125, 15.667], [7.754, 10.222, 22.829], [3.916, 1.467, 23.325], [0.618, 9.356, 17.265], [1.251, 6.716, 24.42], [7.798, 1.469, 24.785], [10.283, 6.718, 23.026], [10.282, 3.218, 23.028], [2.583, 3.021, 20.735], [2.545, 4.966, 24.796], [1.251, 3.216, 24.421], [1.036, 1.698, 21.164], [2.839, 3.778, 18.771], [3.84, 1.442, 21.052], [7.798, 4.968, 24.784], [6.505, 3.215, 24.415], [9.653, 5.71, 18.53], [9.168, 4.967, 23.313], [9.743, 3.033, 20.588], [4.421, 5.205, 19.373], [4.743, 0.043, 19.816], [0.105, 1.466, 24.841], [8.082, 3.45, 19.402], [4.435, 8.991, 18.45], [5.358, 1.465, 24.846], [3.788, 4.645, 21.136], [9.906, 9.172, 20.986], [1.251, 10.215, 24.421], [0.104, 4.968, 24.842], [2.504, 6.72, 22.839], [2.95, 9.255, 20.509], [7.977, 5.686, 19.682], [5.905, 6.433, 19.948], [2.353, 8.604, 18.541], [10.281, 10.216, 23.03], [6.302, 9.29, 20.137], [9.165, 10.224, 18.572], [5.029, 10.216, 23.033], [6.505, 6.715, 24.414], [2.546, 1.47, 24.798], [5.358, 8.465, 24.846], [6.211, 7.913, 18.518], [9.168, 1.467, 23.313], [10.316, 2.039, 18.854], [2.503, 3.221, 22.838], [7.756, 6.72, 22.828], [6.592, 4.433, 16.523], [2.322, 4.086, 14.66], [2.546, 8.469, 24.795], [3.917, 8.466, 23.324], [8.177, 7.761, 19.428], [8.208, 10.124, 20.362], [5.358, 4.966, 24.846], [7.797, 8.468, 24.783], [4.386, 5.559, 16.977], [1.186, 10.222, 21.157], [9.574, 8.178, 17.905], [0.104, 8.465, 24.843], [5.029, 3.216, 23.033], [6.869, 2.286, 17.265], [6.505, 10.215, 24.415], [9.169, 8.466, 23.313], [2.762, 7.712, 16.661], [1.067, 4.732, 17.035], [1.59, 0.113, 19.112], [5.03, 6.715, 23.032], [3.916, 4.966, 23.325], [2.503, 10.222, 22.839], [0.922, 4.256, 20.442], [1.144, 1.508, 16.743], [4.526, 1.116, 18.077], [6.848, 9.071, 15.462], [2.934, 6.58, 19.065], [6.938, 5.944, 17.794], [8.512, 6.639, 14.223], [8.317, 8.904, 14.76], [0.692, 7.555, 19.049], [6.624, 1.196, 19.745], [8.962, 1.309, 21.205], [10.015, 5.05, 14.737], [7.514, 8.738, 17.13], [9.033, 4.924, 21.181], [9.472, 6.918, 16.264], [0.345, 0.667, 17.955], [6.94, 5.39, 14.908], [6.092, 8.211, 13.838], [6.234, 0.173, 15.584], [4.852, 3.19, 16.149], [2.624, 3.117, 16.632], [5.646, 3.685, 18.986], [5.433, 7.905, 16.303], [2.93, 5.15, 13.579], [4.066, 6.929, 16.016], [5.1, 1.417, 16.459], [9.907, 5.139, 16.374]]}, "run_times": ["melt and quench of 2 cells with the learned potential PET-MAD, 64 runs (170 atoms): 2,165 to 5,495 s each on 4 vCPUs (AMD EPYC, Intel Xeon).", "r²SCAN relaxation, 128 runs (170 atoms): 115 to 897 s each on 16 vCPUs (AMD EPYC, Intel Xeon).", "HSE06 single point, 4 runs (170 atoms): 672 to 1,406 s each on 16 vCPUs (AMD EPYC, Intel Xeon)."]}